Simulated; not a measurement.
{"formula": "Sr(OH)2·H2O", "space_group": "Pmc2_1", "property": "electric field gradients and quadrupole couplings", "method": {"name": "r²SCAN+rVV10", "program": "dft", "known_error": "In our tests on 74 crystals, 83 quadrupole couplings of various elements lay typically 10% from the measured ones, and within 25% four times in five, though small ones can be far off."}, "notes": ["The gradients are for atoms at rest. Vzz is the tensor's principal value of largest size. A coupling is the size of eQVzz/h, for the isotope's tabulated quadrupole moment Q (Stone, IAEA, INDC(NDS)-0833, 2021). A site's number counts its element's sites in the structure's order.", "Our tests had no ²H. Where water or a CH₃, NH₃ or NH₄ group turns, a measured coupling is an average, and can be far smaller.", "The remaining notes are on the crystal's structure and ground state.", "The gap in r²SCAN+rVV10 is typically 20 to 30% too narrow, by our tests."], "caution": "The crystal's structure or ground state is in some doubt; see the notes after the results.", "values": {"sites": {"Sr": {"Vzz_1e21_V_per_m2": 4.43, "asymmetry": 0.71, "isotope": "87Sr", "quadrupole_coupling_size_MHz": 32.7, "highest_NQR_line_MHz": 5.21}, "O1": {"Vzz_1e21_V_per_m2": -10.9, "asymmetry": 0.78, "Vzz_axis": "at 90° to the line to its nearest atom, an H", "isotope": "17O", "quadrupole_coupling_size_MHz": 6.76, "highest_NQR_line_MHz": 1.85}, "O2": {"Vzz_1e21_V_per_m2": 13.3, "asymmetry": 0.08, "Vzz_axis": "towards a neighbouring H", "isotope": "17O", "quadrupole_coupling_size_MHz": 8.26, "highest_NQR_line_MHz": 2.47}, "O3": {"Vzz_1e21_V_per_m2": 13.1, "asymmetry": 0.12, "Vzz_axis": "towards a neighbouring H", "isotope": "17O", "quadrupole_coupling_size_MHz": 8.09, "highest_NQR_line_MHz": 2.42}, "H1": {"Vzz_1e21_V_per_m2": 4.51, "asymmetry": 0.0, "isotope": "2H", "quadrupole_coupling_size_MHz": 0.312, "highest_NQR_line_MHz": 0.234}, "H2": {"Vzz_1e21_V_per_m2": 4.44, "asymmetry": 0.02, "isotope": "2H", "quadrupole_coupling_size_MHz": 0.307, "highest_NQR_line_MHz": 0.232}, "H3": {"Vzz_1e21_V_per_m2": 2.61, "asymmetry": 0.11, "isotope": "2H", "quadrupole_coupling_size_MHz": 0.18, "highest_NQR_line_MHz": 0.14}}}, "structure": {"cell": {"a": 3.646, "b": 6.117, "c": 6.578}, "sites": [["Sr", "2a", 0, 0.1317, 0], ["O", "2a", 0, 0.2837, 0.3767], ["O", "2b", 0.5, 0.0632, 0.7162], ["O", "2b", 0.5, 0.4426, 0.011], ["H", "2b", 0.5, 0.2029, 0.648], ["H", "2b", 0.5, 0.4696, 0.1556], ["H", "4c", 0.2091, 0.3766, 0.4245]], "relaxed_in": "r²SCAN+rVV10", "starting_structure": "a calculated one from the Materials Project"}, "ground_state": {"method": "r²SCAN+rVV10", "program": "dft", "energy_above_hull_meV_per_atom": 0, "magnetic_order": "none"}, "notes_on_the_results": {"notes": ["By Löwdin's projections, O1's p orbital along the axis of Vzz holds 1.88 electrons, and the two across it 1.57 each on average; O2's p orbital along the axis of Vzz holds 1.46 electrons, and the two across it 1.79 each on average; O3's p orbital along the axis of Vzz holds 1.47 electrons, and the two across it 1.79 each on average. These counts move charge from anions to cations, so they compare only between sites with like neighbours, and to about 0.03 electron. In our tests such counts followed large changes of a gradient, but not always those of about 10%.", "The remaining notes are on the crystal's structure and ground state.", "Learned potentials relaxed some other structures of this formula and put them higher, and DFT didn't calculate them, so one may still be lower."]}, "run_times": {"this_property": ["r²SCAN+rVV10 single point with electric field gradients (16 atoms, 240 k-points): 14 s on 4 vCPUs (AMD EPYC).", "r²SCAN+rVV10 single point (16 atoms, 240 k-points): 20 s on 4 vCPUs (AMD EPYC).", "Together these used 2.3 vCPU-minutes."]}}